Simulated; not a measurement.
{"step": "CH3C(CH3)O* + O* → CH3C(CH2)O* + OH*", "face": "Ru(0001)", "about": "Part of a network of reactions for the thermal atomic layer deposition of Ru on itself. The slab was cut from the crystal at rev-vdW-DF2's lattice (a = 2.711, c = 4.276 Å), and is 6.4 Å thick, with its lowest 50% of atoms held. In rev-vdW-DF2's tests of this slab with Cl, CO and an adatom, a finer k-mesh than the energies' moved an energy of adsorption by up to 0.01 eV (0.5%), a wider cell (where the site was the same) by 0.01 eV (0.6%), and more held layers by 0.07 eV (3.3%), where the percentages are of those energies' mean size.", "method": "Plane-wave PAW DFT in our DFT code. rev-vdW-DF2 made the structures and vibrations, from starts that learned potentials proposed, and r²SCAN+rVV10, optB88-vdW and RPBE are single points on those structures. optB88-vdW is close kin to rev-vdW-DF2, so their agreement shows little, and RPBE has no dispersion, so it binds large fragments too weakly. A star marks what is adsorbed. Each fragment is alone in its cell on a clean face, where a film that grows is crowded and rough. Energies are electronic, with no zero-point energy unless they say so. The slab is Ru64, with its lowest 32 atoms held, in a cell of 1.02 nm² by 25 Å, with a dipole correction. Its k-mesh is 2×2 shifted for structures and 3×3 shifted for energies, which are extrapolated from a Gaussian smearing of 0.2 eV. Each energy had a search for lower electronic states. rev-vdW-DF2's also tested for a magnet, and the other methods have spin only where it found one. Wavenumbers are with the slab held still, so by the reduced mass the stretch of a bond to one of its atoms is too low, by up to about half where that atom is much the lighter. Reactants and products are each at their lowest found, and apart, from runs that aren't among those timed here. Atoms count as bonded within 1.22 times the sum of their covalent radii plus 0.1 Å, and hollows of different stacking aren't told apart.", "search": "The learned potential PET-MAD began 18 scans and 40 guesses with the bonds half made, and refined the lowest, which it also tried at 24 other places. Another learned potential climbed from 32 copies of the lowest tops. DFT tried 4 of the lowest paths, and a lower one may exist. Moves between sites and conformers are taken to be faster than the step. One calculator jumped between all these structures, which is the likely cause of any warning on its trajectory's energy.", "known_errors": ["Against 15 barriers of small molecules on Ru, Rh, Ir and NiAl, derived from measurements (three are those of functionals that match molecular beams, one of them RPBE), the mean absolute error was 0.41 eV (46% of the mean size) in rev-vdW-DF2, 0.50 (55%) in r²SCAN+rVV10, 0.35 (39%) in optB88-vdW and 0.16 (18%) in RPBE. On average rev-vdW-DF2 put the 7 from the gas 0.56 eV (77%) too low, the 5 splittings on the surface 0.29 eV (31%) too low and the 3 recombinations 0.28 eV (22%) too high. In rev-vdW-DF2, 29 differences between them of over 0.2 eV (0.87 on average) were 58% off, and 86% had the right sign. So rev-vdW-DF2 missed our pass mark (0.2 eV and 25%, with differences under 50% off and 85% right in sign). RPBE met it. Trends between faces are barely tested. No measured case had a halogen, a precursor or a large ligand, or was on Mo or a silicide.", "A random 162 steps were searched again on PET-MAD alone, about three times as hard and from another seed. In rev-vdW-DF2 its top was over 0.1 eV lower (about 14% of a typical barrier) in 24, and that much higher in 11. Only 10 of the lower ones were converged saddles that lead to the products, and those were at most 0.5 eV lower.", "As a test of the program alone, VASP made r²SCAN+rVV10 single points on the same structures for 1099 steps of smaller fragments without spin. Its barriers differed from our DFT code's by a mean 0.004 eV (0.6% of their mean size), and by at most 0.03."], "outcome": "The top is a saddle that was converged on DFT's forces, with a negative curvature along its mode. DFT relaxations from its two sides gave the structures before and after it. Those could stop at 0.05 eV/Å, so either may be a shelf and no true minimum.", "top_above_the_reactants_eV": {"rev-vdW-DF2": 0.97, "r²SCAN+rVV10": 1.04, "optB88-vdW": 0.96, "RPBE": 0.78, "range": "0.26 eV, 28% of their mean size (0.08 eV without RPBE)"}, "reaction_energy_eV": {"rev-vdW-DF2": 0.11, "r²SCAN+rVV10": 0.06, "optB88-vdW": 0.21, "RPBE": 0.18, "range": "0.15 eV, 107% of their mean size (0.15 eV without RPBE)", "signs": "agree"}, "rates": {"about": "By transition-state theory, at kT/h over the highest in free energy of the top and the two sides, with no tunnelling, diffusion or count of equivalent paths. Where two fragments meet, a constant is per site, and is to be multiplied by both coverages. The adsorbate's atoms vibrate harmonically on a rigid slab, with imaginary modes and those under 50 cm⁻¹ raised to that, which understates the entropy of what is loosely bound.", "°C": [200, 300, 400], "forward": {"rev-vdW-DF2_zero_point_change_to_the_top_eV": -0.1, "rev-vdW-DF2_prefactor_over_the_top_at_300_°C_per_s": "2.2e+13", "log10_rate_constant_per_s": {"rev-vdW-DF2": [4.0, 5.7, 6.9], "r²SCAN+rVV10": [3.3, 5.1, 6.4], "optB88-vdW": [4.1, 5.8, 7.0], "RPBE": [6.1, 7.4, 8.3], "range": [2.8, 2.3, 1.9], "range_without_RPBE": [0.8, 0.7, 0.6]}}, "backward": {"rev-vdW-DF2_zero_point_change_to_the_top_eV": -0.07, "rev-vdW-DF2_prefactor_over_the_top_at_300_°C_per_s": "1.6e+13", "log10_rate_constant_per_s": {"rev-vdW-DF2": [4.8, 6.3, 7.3], "r²SCAN+rVV10": [3.6, 5.3, 6.5], "optB88-vdW": [6.0, 7.3, 8.2], "RPBE": [7.6, 8.6, 9.3], "range": [4.0, 3.3, 2.8], "range_without_RPBE": [2.4, 2.0, 1.7]}}}, "in_rev-vdW-DF2": {"apart": {"CH3C(CH3)O*": "C to 1 Ru; O to 2 Ru", "O*": "O to 3 Ru", "CH3C(CH2)O*": "C to 2 Ru; C to 1 Ru; O to 2 Ru", "OH*": "O to 3 Ru"}, "along_the_path": {"before": {"eV_against_the_top_on_the_structures_mesh": -0.73, "parting_C1–H4_Å": 1.11, "forming_H4–O11_Å": 2.67, "bonded": "O to 2 Ru; O to 3 Ru"}, "top": {"eV_against_the_top_on_the_structures_mesh": 0.0, "parting_C1–H4_Å": 1.47, "forming_H4–O11_Å": 1.18, "bonded": "O to 2 Ru; O to 3 Ru"}, "after": {"eV_against_the_top_on_the_structures_mesh": -0.1, "parting_C1–H4_Å": 2.04, "forming_H4–O11_Å": 1.0, "bonded": "O to 2 Ru; O to 3 Ru"}}, "at_the_top": {"bonds_to_the_slab_Å": {"O10–Ru(s)": [2.2, 2.23], "O11–Ru(s)": [2.09, 2.09, 2.16]}, "own_bonds_Å": {"C1–C5": 1.39, "C5–C6": 1.5, "C5–O10": 1.31, "H4–O11": 1.18}, "bader_charge_e": -0.98, "bader_charges_e": {"C1": -0.16, "C5": 0.65, "C6": 0.01, "O10": -1.11, "O11": -0.99}, "work_function_eV": {"clean": 5.3, "with_it": 4.45}, "d_band_centre_of_the_bonded_atoms_when_clean_eV": -1.46, "largest_move_of_a_slab_atom_Å": 0.07, "wavenumbers_cm-1": "1003i 63 84 115 138 159 217 236 297 379 442 528 542 549 690 849 889 970 1010 1022 1147 1227 1300 1344 1365 1405 1419 1532 2907 2983 3006 3052 3117", "structure_Å": "C1 0.00 0.00 3.34; H2 0.00 0.43 4.34; H3 -0.95 -0.42 2.98; H4 -0.03 1.12 2.40; C5 1.17 -0.60 2.89; C6 2.51 -0.38 3.53; H7 2.42 0.18 4.47; H8 2.99 -1.35 3.71; H9 3.16 0.17 2.83; O10 1.19 -1.33 1.80; O11 -0.14 1.77 1.42; Ru(s) 2.55 -1.29 0.03; Ru(s) -0.12 -1.33 0.02; Ru(s) 1.23 1.08 -0.01; Ru(s) -0.15 3.44 0.05; Ru(s) -1.53 1.04 0.03"}}, "run_times": ["a search for a fragment's poses with the learned potential PET-MAD (74 atoms): 408 s on 16 vCPUs (AMD EPYC).", "a search for a step's saddles with the learned potential PET-MAD (75 atoms): 1,461 s on 16 vCPUs (AMD EPYC).", "rev-vdW-DF2 search for a saddle and its ends in our DFT code, with the learned potential PET-MAD choosing the steps, 2 runs (75 atoms): 566 to 1,509 s each on 16 vCPUs (AMD EPYC).", "rev-vdW-DF2 relaxation of a slab in our DFT code (64 atoms): 29 s on 16 vCPUs (AMD EPYC).", "rev-vdW-DF2 single point on a slab in our DFT code, with a search for lower electronic states, 3 runs (64 to 75 atoms): 18 to 319 s each on 16 vCPUs (AMD EPYC).", "r²SCAN+rVV10 single point on a slab in our DFT code, with a search for lower electronic states, 2 runs (64 to 75 atoms): 115 to 148 s each on 16 vCPUs (AMD EPYC).", "optB88-vdW single point on a slab in our DFT code, with a search for lower electronic states, 2 runs (64 to 75 atoms): 35 to 58 s each on 16 vCPUs (AMD EPYC).", "RPBE single point on a slab in our DFT code, with a search for lower electronic states, 2 runs (64 to 75 atoms): 31 to 42 s each on 16 vCPUs (AMD EPYC).", "searches for saddles and their ends with a learned potential, and not DFT (75 atoms): 25 s on one shared H100.", "rev-vdW-DF2 force constants of an adsorbate by finite differences in our DFT code, 2 runs (75 atoms): 505 to 753 s each on 16 vCPUs (AMD EPYC)."]}